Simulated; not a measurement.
{"film": "Cu", "face": "Cu(111)", "precursor": "[Cu(iPr-amd)]2", "co_reactants": ["chd"], "abbreviations": {"HiPr-amd": "N,N'-diisopropylacetamidine, C8H18N2", "iPr-amd": "N,N'-diisopropylacetamidinate, C8H17N2", "chd": "1,3-cyclohexadiene, C6H8", "C6H6": "benzene, C6H6"}, "about": "A calculated cycle of thermal atomic layer deposition (ALD), in growth on one face of the film itself, so it says nothing of nucleation on another material. Its values are calculated, and use a measurement only where they say so. The precursor and the process may never have been tried, and volatility wasn't calculated. * marks an adsorbed species, (g) a gas and (s) a solid. Formulas show which atoms are joined, and no multiple bonds.", "caveat": "In rev-vdW-DF2's tests of this slab with Cl, CO and an adatom, a finer k-mesh than the energies' moved an energy of adsorption by up to 0.02 eV (1.4%), a wider cell (where the site was the same) by 0.03 eV (2.2%), and more held layers by 0.04 eV (3.0%), where the percentages are of those energies' mean size.", "series": ["Thermal ALD on Cu(111) with chd, in which the metal's precursor changes", "Thermal ALD on Cu(111) from [Cu(iPr-amd)]2, in which the co-reactant changes", "Thermal ALD from [Cu(iPr-amd)]2 and chd, in which the film or its face changes"], "conditions": "[Cu(iPr-amd)]2 at 10 Pa for 2 s, then chd at 100 Pa for 10 s, each followed by 5 s in vacuum. Single Cu(iPr-amd) units are in equilibrium with larger molecules, which are taken to land as such units with no barrier.", "method": {"slab": "The slab was cut from the crystal at rev-vdW-DF2's lattice (a = 3.608 Å), and is 6.2 Å thick, with its lowest 50% of atoms held.", "dft": "Plane-wave PAW DFT in our DFT code. Each adsorbed fragment and each step was calculated alone on a slab about 11 to 14 Å wide. Learned potentials proposed poses and paths, and rev-vdW-DF2 gave the structures and the adsorbates' harmonic vibrations. r²SCAN+rVV10, optB88-vdW and RPBE are single points on those. optB88-vdW is close kin to rev-vdW-DF2, so their agreement shows little. RPBE has no dispersion, and can leave a molecule unbound on those structures, which acts as a false barrier to its landing, so its kinetics means little for bulky precursors.", "network": "The steps were listed by rule: the loss of each ligand, the scissions of small fragments, chosen transfers of H and of ligands, and the ways to volatile products. A step outside that list may be faster. A metal complex or silane that any of our cycles doses is taken only in the pose in which it lands, even where a step makes it on the face. Some have a form that is lower by 0.2 to about 2 eV, so such a step can be far too slow. A larger ligand breaks down only by the one or two routes that a rough search with the learned potential PET-MAD found easiest, and takes H in one order. That choice matters: for one Ru precursor, adding other cycles' carbon fragments cut the growth 7 to 600 times, and the precursor's own deposition thousands of times.", "rates": "Harmonic transition-state theory, on the adsorbates' own modes less a saddle's lowest, with those under 50 cm⁻¹ raised to that, and ideal gases with their full entropy. There's no tunnelling, and equivalent paths count once. Diffusion and a molecule's landing in its adsorbed state are assumed to have no barrier. An atom joins or leaves a solid, with no barrier, as a bare adatom. On a flat face a lone one usually lies well above the solid, so the last ligand may leave more easily at a real step or island. A metal atom can also do so with one of the face's O, as at a kink, and in a further run with one halogen. Either can give etching, which may or may not be real. Where DFT's layers of a compound film's own elements, or of Al or Zn, gather into islands, atoms also pass straight between those and the solids, which can speed etching as well as growth, though a step's values are a lone adatom's. Other atoms first have to leave theirs.", "simulation": "Our own mean-field rate equations, with 15 sites a nm² and nothing fitted to measurements, ran from the clean face for up to 100 cycles. Residues can go on building up for thousands, so even a growth that isn't marked as still changing may later fall, or stop. By-products never return, one with a metal, Si or B but no C or H leaves no faster than its vapour pressure in that functional allows (where it isn't also a reactant, and the calculated solids and 100 Pa of O2 can make it up; RPBE's is often many powers of ten above the others', and can give false etching), and the face keeps its structure. In a cycle, residues stay on top and block the face, and a solid that their chemical potentials favour is only noted. The precursor was also run by itself, on the steps that all its cycles on this face share, and once more with its metal's carbides, nitrides, oxides and phosphides free to grow and one atomic layer of the film within reach. Any carbon of its own can also become graphite, with no barrier, in a third such run, and in no other. In those three its own O, and its N except on a nitride, are crowded as its other fragments are. No other solid has a surface of its own, so the model can miss the growth of an oxide that ends a real window. The cycles ended sooner only where they repeated exactly, or were very slow to integrate. Any others are marked as still changing if their deposit varied by over 5% plus 0.005 atoms a nm² in the last 30, unless they swing. A swing's mean can depend on the time steps. Bare foreign adatoms that are under 1e-20 a site name no solid, unless the face also holds islands of them, or bare carbon chains.", "crowding": "A fragment's binding weakens as in DFT's layers of it, or of one with the same two or more atoms other than H, and steeply beyond the densest, which a small cell can make too sharp for a large ligand. Any other, and NH3, is raised by the layer's spreading pressure times its van der Waals footprint, and if it's volatile by at most its binding. Any attraction in DFT's layers is left out, unless single atoms gather into islands. A gas with a calculated vapour pressure counts as volatile above 1e-4 Pa, a sharp switch that can itself start or stop the growth. Only this cycle's own layers lend their curves, so another cycle on this face may crowd the same fragment differently. A molecule that may lie on top of the layer takes almost no room, so one that evaporates slowly can pile up past a layer. A metal complex's saddle is raised as its reactants are, and any other by the mean of its two sides. There are no hydrogen bonds between unlike species, so NH3 and H2O are hindered too much. In 5678 of our rev-vdW-DF2 calculations of a fragment or a saddle in a layer of another, made after this rule was chosen, the mean rise was 0.52 eV, and 0.80 eV by this rule, whose mean error was 0.50 eV (77% of the rises' mean size). 40% of those layers were of O, CO, Cl or F, and 75% on pure metals. A full layer can jam, since a step's products need their whole size in it, which can give a false lack of growth. Growth can be very sensitive to those sizes: making one residue 7% smaller cut one cycle's a hundredfold, and giving fragments that differ only in H their own sizes, in place of one, moved some onsets by over 200 K, in several functionals alike. The model also assumes that H crowds only H, that bare metal atoms crowd only each other, that a co-reactant's own O, N, halogen, Si, B, Al or Zn species crowd only each other (but for O beside a halide or oxide precursor), and that all the rest crowd each other. In DFT's layers those groups do crowd each other. The assumption stands in for a real layer's defects and for reactions on top of it, so the groups' amounts can add up to more than a real face holds. One further run has a single group. Where a layer was calculated in two cells, and its lone fragment binds more strongly in the wider one than in the narrower, that gain is left out, as is any smaller repulsion."}, "checks_against_measurements": ["This model missed our pass mark against published processes (70% of each outcome right, and temperatures within 50 K, better than guessing their median and 75% in order). So did an earlier version, whose cases guided its changes. It ran at its own doses, on flat faces, and is fitted to no case, but wasn't built blind to any. Growth counted, self-limited or not, at any temperature that the paper tried, unless one foreign solid stayed favoured. The figures are rev-vdW-DF2's. Its new cases are too few for a pass. Of 6 processes that grew the metal, it grew it in 3, but all of those are just old cases with one more dose. In 6 that grew an oxide or a nitride, it grew no metal, but nothing else either. For 7 precursors, its temperatures of decomposition were a mean 219 K from the published ones (42% of the absolute temperature; +162 K with its sign), or 120 K (23%; +40 K) if their carbon can become graphite, against 85 K for guessing their median. Many of the published ones are only upper bounds, and one is disputed. On the old cases, which are no test of the changes, it grew the metal in 19 of the 24 that did (RPBE in 4, and rev-vdW-DF2 in 2 if every adsorbate crowds every other), and wrongly in 3 of the 11 that didn't. It was off by 78 K (16%; +58 K) in 18 lowest reported temperatures of growth, against 47 K for guessing, and by 267 K (50%; +255 K) in 8 of decomposition, or 126 K (24%; +37 K) with graphite, against 86 K. Temperatures outside 50 to 650 °C count as those ends, and without graphite 9 of the 15 precursors didn't decompose below 650 °C. Most of the processes that grew the metal burn the ligands of Ru, Rh or Ir, and none confirms the model's growth from a chloride, or of a silicide or an aluminide.", "The model also missed our pass mark on published processes for Co, Cu, Ni, Pt, W and four nitrides, with no silicide or aluminide among them. They were listed beforehand, but the model was then changed after runs on closely related cycles, and a few weren't calculated. In rev-vdW-DF2 it grew the metal in 13 of 15 that did (7 if every adsorbate crowds every other, and 4 in RPBE), though two of those were only a Cu precursor's own decomposition. The count stayed at 13 until more of nitrogen's steps were added, which made it 14, but that came after these results had been seen, so the gain is no test. It grew the metal in just 2 of 12 more that had been set aside as poorer tests. It grew a conducting nitride in 2 of 10 that did, and only from 450 °C. Of 28 that gave an oxide, another nitride or nothing, it wrongly grew the conductor in 11 (4 with that crowding), and nothing in 14. With O₂ or O₃ as the only co-reactant, all 12 processes of Co, Cu, Ni and W really gave oxides, but it gave the metal in 7. It was off by a mean 122 K (23% of the absolute temperature; +89 K with its sign) in 11 lowest reported temperatures of growth, most of all on the nitrides, against 79 K for guessing their median. In 11 temperatures of decomposition, many only bounds and none on Cu or Ni, it was off by 264 K (51%; +264 K), or 135 K (26%; +84 K) with graphite, against 66 K. Those figures count as 650 °C the 2 that didn't grow below that, and the 7 that didn't decompose (1 with graphite).", "Against the tabulated enthalpies of 26 whole reactions of 12 precursors (halides, carbonyls and RuO₄), for each molecule of precursor, the mean absolute error was 1.57 eV (47% of the mean size) in rev-vdW-DF2, 1.59 (47%) in r²SCAN+rVV10, 1.94 (57%) in optB88-vdW and 1.76 (52%) in RPBE. Every one was too far uphill in every method, so the methods' spread doesn't show this error. VASP repeated three of them in all but RPBE, and was a further 0.05 to 0.36 eV uphill (2% to 13% of the error). In rev-vdW-DF2, 93 differences between them of over 0.3 eV (5.1 on average) were 15% off, and 95% had the right sign. So rev-vdW-DF2 missed our pass mark (0.5 eV and 15%). For 3 that burn two precursors' ligands, the mean absolute error was 5.53 eV (8.9% of the mean size) in rev-vdW-DF2, 4.46 (7.1%) in r²SCAN+rVV10, 5.67 (9.1%) in optB88-vdW and 4.88 (7.8%) in RPBE. So rev-vdW-DF2 missed our pass mark (the same).", "Against 15 barriers of small molecules on Ru, Rh, Ir and NiAl, derived from measurements (three are those of functionals that match molecular beams, one of them RPBE), the mean absolute error was 0.41 eV (46% of the mean size) in rev-vdW-DF2, 0.50 (55%) in r²SCAN+rVV10, 0.35 (39%) in optB88-vdW and 0.16 (18%) in RPBE. On average rev-vdW-DF2 put the 7 from the gas 0.56 eV (77%) too low, the 5 splittings on the surface 0.29 eV (31%) too low and the 3 recombinations 0.28 eV (22%) too high. In rev-vdW-DF2, 29 differences between them of over 0.2 eV (0.87 on average) were 58% off, and 86% had the right sign. So rev-vdW-DF2 missed our pass mark (0.2 eV and 25%, with differences under 50% off and 85% right in sign). RPBE met it. Trends between faces are barely tested. No measured case had a halogen, a precursor or a large ligand, or was on Mo or a silicide.", "Against 9 binding energies of H, O and small molecules on Ru, Rh and Ir, derived from measurements, the mean absolute error was 0.33 eV (29% of the mean size) in rev-vdW-DF2, 0.49 (43%) in r²SCAN+rVV10, 0.33 (29%) in optB88-vdW and 0.29 (25%) in RPBE. In rev-vdW-DF2, all of them were too strong. RPBE's error is mostly that of NH₃ and two alkanes, which it binds too weakly or not at all. In rev-vdW-DF2, 7 differences between them of over 0.2 eV (0.61 on average) were 25% off, and 100% had the right sign. So rev-vdW-DF2 missed our pass mark (0.2 eV and 25%, with differences under 50% off and 85% right in sign). Trends between faces are barely tested. No measured case had a halogen, a precursor or a large ligand, or was on Mo or a compound."], "this_network": {"fragments": 92, "steps": {"with a saddle": 127, "with an estimated top": 1}, "layers": 12}, "how_steps_are_given": "Each functional's list is the reaction energy and the barrier (electronic, in eV), and log10 of the rate constant per second at 200, 300 and 400 °C. All are for the bare face, and count from reactants that lie apart, so crowding changes them. A rate is the constant times each reactant's coverage, and a landing's is for one site at its dose's pressure. The bonds and the prefactor are rev-vdW-DF2's, and the prefactor goes with the electronic barrier at 300 °C. The lists of fastest steps rank only scissions, chosen transfers and desorption, and not additions or most other reverse steps, which may be faster.", "cycle": {"simulation": "rev-vdW-DF2's at 75 °C", "outcome": "growth; the deposit rises steeply with a longer dose of [Cu(iPr-amd)]2, to several layers", "its last cycle's balance for each Cu atom, to two figures, without traces but with side reactions, which an endless supply of gas can make huge": "0.5 [Cu(iPr-amd)]2(g) + 7600 chd(g) → Cu(s) + 0.58 HiPr-amd(g) + 0.42 CH3CH(CH3)NC(CH3)NC(CH3)CH3(g) + 3800 cyclo[CH2CH2CH2CH2CHCH](g) + 3800 C6H6(g) + 58 H2(g)", "route": "One closed route along that cycle's net flows, for one unit of Cu. Others run beside it, so its net reaction needn't be the balance. On balance this route takes up no chd.", "net": {"reaction": "1/2 [Cu(iPr-amd)]2(g) → Cu(s) + 1/2 HiPr-amd(g) + 1/2 CH3CH(CH3)NC(CH3)NC(CH3)CH3(g)", "electronic energy, and free energy at 200, 300 and 400 °C with each gas at 1 bar, in eV": {"rev-vdW-DF2": [-0.09, -0.66, -0.77, -0.88], "r²SCAN+rVV10": [-0.15, -0.72, -0.83, -0.95], "optB88-vdW": [-0.02, -0.59, -0.7, -0.81], "RPBE": [-0.32, -0.89, -1.0, -1.11]}, "agreement": "The functionals agree on the sign at 300 °C, where they differ by up to 0.30 eV, or 36% of its mean size.", "by_other_methods": {"about": "Enthalpy at 298 K, partly from measurement. The gases and the solid's free atoms are in each method, in Gaussians, with rev-vdW-DF2's vibrations. The atoms condense by their elements' measured enthalpies of sublimation (CRC Handbook, 2000), and a compound forms from its elements in rev-vdW-DF2. It has no spin–orbit coupling, whose lowering of a heavy atom would put deposition further downhill. No rate or simulation uses it. Against the tabulated enthalpies of 12 reductions of gaseous halides and oxides by H₂, the mean absolute error was 0.46 eV (20% of the mean size) in ωB97M-V, 0.55 (23%) in ωB97M(2) and 0.35 (15%) in CCSD(T). So ωB97M-V missed our pass mark (0.5 eV and 15%). On the 26 reactions by which the slabs' methods were checked, the mean absolute error was 0.72 eV (21% of the mean size) in ωB97M-V, 0.85 (25%) in ωB97M(2) and 0.32 (9.4%) in CCSD(T). On the 3 that burn ligands, the mean absolute error was 1.68 eV (2.7% of the mean size) in ωB97M-V, 1.68 (2.7%) in ωB97M(2) and 0.32 (2.1%) in CCSD(T) (on the 1 that gave a value). No scored case had Rh or Ir.", "enthalpy_at_25_°C_eV": {"ωB97M-V": -0.06, "ωB97M(2)": 0.32}}}, "doses": [{"dose": "[Cu(iPr-amd)]2", "sum": "1/2 [Cu(iPr-amd)]2(g) → Cu(s) + 1/2 HiPr-amd(g) + 1/2 CH3CH(CH3)NC(CH3)NC(CH3)CH3(g)", "steps": [{"step": "[Cu(iPr-amd)]2(g) → 2 Cu(iPr-amd)*", "times": "1/2", "rev-vdW-DF2": [-1.48, 0.0, 3.6, 3.6, 3.5], "r²SCAN+rVV10": [-2.2, 0.0, 3.6, 3.6, 3.5], "optB88-vdW": [-1.76, 0.0, 3.6, 3.6, 3.5], "RPBE": [1.19, 1.19, -14.8, -12.5, -10.8]}, {"step": "Cu(iPr-amd)* → Cu* + iPr-amd*", "rev-vdW-DF2": [0.18, 0.39, 8.2, 8.9, 9.4], "r²SCAN+rVV10": [0.2, 0.37, 8.4, 9.0, 9.5], "optB88-vdW": [0.2, 0.4, 8.0, 8.8, 9.3], "RPBE": [0.36, 0.73, 4.5, 5.8, 6.8], "bonds_at_the_saddle": "Cu–N 3.59 Å", "log10_prefactor": 12.3}, {"step": "iPr-amd* → CH3CH(CH3)NC(CH3)NC(CH3)CH3* + H*", "times": "1/2", "rev-vdW-DF2": [0.65, 1.07, 3.3, 5.0, 6.3], "r²SCAN+rVV10": [0.49, 1.08, 3.2, 5.0, 6.2], "optB88-vdW": [0.74, 1.12, 2.8, 4.6, 5.9], "RPBE": [0.98, 1.2, 2.0, 3.9, 5.3], "bonds_at_the_saddle": "C–H 1.86 Å", "log10_prefactor": 14.5}, {"step": "iPr-amd* + H* → HiPr-amd*", "times": "1/2", "rev-vdW-DF2": [-0.19, 0.75, 5.6, 7.0, 8.0], "r²SCAN+rVV10": [0.04, 0.89, 4.2, 5.8, 7.0], "optB88-vdW": [-0.23, 0.8, 5.2, 6.6, 7.7], "RPBE": [-0.55, 0.78, 5.4, 6.8, 7.8], "bonds_at_the_saddle": "N–H 1.54 Å", "log10_prefactor": 13.6}, {"step": "HiPr-amd* → HiPr-amd(g)", "times": "1/2", "rev-vdW-DF2": [1.07, 1.07, 7.7, 9.5, 10.8], "r²SCAN+rVV10": [1.36, 1.36, 4.6, 6.9, 8.6], "optB88-vdW": [1.24, 1.24, 5.8, 8.0, 9.5], "RPBE": [-0.47, 0.0, 13.0, 13.1, 13.1], "log10_prefactor": 18.9}, {"step": "CH3CH(CH3)NC(CH3)NC(CH3)CH3* → CH3CH(CH3)NC(CH3)NC(CH3)CH3(g)", "times": "1/2", "rev-vdW-DF2": [1.03, 1.03, 9.4, 11.2, 12.4], "r²SCAN+rVV10": [1.54, 1.54, 3.9, 6.7, 8.6], "optB88-vdW": [1.11, 1.11, 8.5, 10.5, 11.8], "RPBE": [-1.11, 0.0, 13.0, 13.1, 13.1], "log10_prefactor": 20.2}, {"step": "Cu* → Cu(s)", "reaction_energy_eV": {"rev-vdW-DF2": -0.81, "r²SCAN+rVV10": -0.97, "optB88-vdW": -0.76, "RPBE": -0.7}}]}]}, "competing_reactions": {"fastest_steps_of_each_reactant_and_ligand": {"Cu(iPr-amd)*": [{"step": "Cu(iPr-amd)* → Cu* + iPr-amd*", "values": "as above"}, {"step": "Cu(iPr-amd)* → Cu(CH3CH(CH3)NC(CH3)NC(CH3)CH3)* + H*", "rev-vdW-DF2": [-0.06, 0.79, 6.9, 8.1, 8.9], "r²SCAN+rVV10": [-0.04, 0.82, 6.5, 7.8, 8.6], "optB88-vdW": [-0.01, 0.83, 6.4, 7.6, 8.5], "RPBE": [-0.53, 0.73, 7.5, 8.6, 9.3], "bonds_at_the_saddle": "C–H 1.62 Å", "log10_prefactor": 15.0}, {"step": "Cu(iPr-amd)* + H* → Cu* + HiPr-amd*", "note": "Its top is the highest of several saddles.", "rev-vdW-DF2": [-0.01, 0.77, 5.3, 6.7, 7.6], "r²SCAN+rVV10": [0.24, 0.88, 4.1, 5.6, 6.8], "optB88-vdW": [-0.03, 0.81, 4.8, 6.3, 7.3], "RPBE": [-0.19, 0.99, 2.9, 4.7, 6.0], "bonds_at_the_saddle": "Cu–N 1.99 Å, N–H 1.62 Å", "log10_prefactor": 13.4}, {"step": "Cu(iPr-amd)* → Cu(iPr-amd)(g)", "rev-vdW-DF2": [2.94, 2.94, -11.4, -6.1, -2.4], "r²SCAN+rVV10": [3.56, 3.56, -18.1, -11.6, -7.1], "optB88-vdW": [3.12, 3.12, -13.3, -7.7, -3.8], "RPBE": [1.17, 1.17, 7.4, 9.4, 10.8], "log10_prefactor": 19.7}], "chd*": [{"step": "chd* → chd(g)", "rev-vdW-DF2": [0.69, 0.69, 9.4, 10.6, 11.4], "r²SCAN+rVV10": [1.0, 1.0, 6.2, 7.9, 9.1], "optB88-vdW": [0.75, 0.75, 8.8, 10.1, 10.9], "RPBE": [-0.54, 0.0, 13.0, 13.1, 13.1], "log10_prefactor": 16.7}, {"step": "chd* → cyclo[CH2CHCHCHCHCH]* + H*", "rev-vdW-DF2": [0.03, 0.7, 6.5, 7.5, 8.3], "r²SCAN+rVV10": [-0.22, 0.54, 8.2, 8.9, 9.4], "optB88-vdW": [0.16, 0.84, 4.9, 6.2, 7.2], "RPBE": [0.4, 1.06, 2.6, 4.3, 5.5], "bonds_at_the_saddle": "C–H 1.58 Å", "log10_prefactor": 13.7}], "iPr-amd*": [{"step": "iPr-amd* → CH3CH(CH3)NC(CH3)NC(CH3)CH3* + H*", "values": "as above"}]}, "the_precursor_alone": {"about": "One dose and purge of the precursor on the clean face at 400 °C, in rev-vdW-DF2's simulation.", "gases_given_off_less_taken_up_per_nm2": {"CH3CH(CH3)NC(CH3)NC(CH3)CH3(g)": 18000, "[Cu(iPr-amd)]2(g)": -10000, "H2(g)": 7600, "HiPr-amd(g)": 2800, "CH3CN(g)": 0.072, "CH3CCH(g)": 0.026, "CH4(g)": 0.018}, "left_on_each_nm2": {}, "one_of_its_routes": "[Cu(iPr-amd)]2(g) → 2 Cu(s) + 2 CH3CH(CH3)NC(CH3)NC(CH3)CH3(g) + H2(g)", "steps": [{"step": "[Cu(iPr-amd)]2(g) → 2 Cu(iPr-amd)*", "values": "as above"}, {"step": "Cu(iPr-amd)* → Cu* + iPr-amd*", "times": "2", "values": "as above"}, {"step": "iPr-amd* → CH3CH(CH3)NC(CH3)NC(CH3)CH3* + H*", "times": "2", "values": "as above"}, {"step": "CH3CH(CH3)NC(CH3)NC(CH3)CH3* → CH3CH(CH3)NC(CH3)NC(CH3)CH3(g)", "times": "2", "values": "as above"}, {"step": "2 H* → H2*", "rev-vdW-DF2": [0.37, 0.91, 4.5, 6.2, 7.4], "r²SCAN+rVV10": [0.67, 1.01, 3.6, 5.4, 6.7], "optB88-vdW": [0.27, 0.94, 4.3, 6.0, 7.2], "RPBE": [0.19, 0.94, 4.3, 6.0, 7.2], "bonds_at_the_saddle": "H–H 1.00 Å", "log10_prefactor": 14.2}, {"step": "H2* → H2(g)", "rev-vdW-DF2": [0.04, 0.04, 11.2, 11.1, 11.0], "r²SCAN+rVV10": [0.05, 0.05, 11.1, 11.1, 11.0], "optB88-vdW": [0.05, 0.05, 11.1, 11.0, 11.0], "RPBE": [-0.02, 0.0, 11.9, 11.6, 11.5], "log10_prefactor": 11.4}, {"step": "Cu* → Cu(s)", "times": "2", "values": "as above"}]}, "by_thermodynamics": {"about": "Each reactant's most favourable overall reaction by itself or with the film, whatever its rate, among the calculated solids and this network's gases, by rev-vdW-DF2's free energy at 300 °C.", "[Cu(iPr-amd)]2": {"reaction": "[Cu(iPr-amd)]2(g) → 2 Cu(s) + 15/2 C(s) + 2 N2(g) + 17/2 CH4(g)", "electronic energy, and free energy at 200, 300 and 400 °C with each gas at 1 bar, in eV": {"rev-vdW-DF2": [-4.0, -11.11, -12.42, -13.7], "r²SCAN+rVV10": [-4.18, -11.29, -12.59, -13.87], "optB88-vdW": [-4.13, -11.24, -12.54, -13.82], "RPBE": [-5.37, -12.48, -13.78, -15.06]}, "agreement": "The functionals agree on the sign at 300 °C, where they differ by up to 1.36 eV, or 11% of its mean size."}, "chd": {"reaction": "chd(g) → 4 C(s) + 2 CH4(g)", "electronic energy, and free energy at 200, 300 and 400 °C with each gas at 1 bar, in eV": {"rev-vdW-DF2": [-2.61, -3.19, -3.29, -3.38], "r²SCAN+rVV10": [-2.76, -3.33, -3.44, -3.53], "optB88-vdW": [-2.65, -3.22, -3.32, -3.42], "RPBE": [-2.14, -2.71, -2.81, -2.91]}, "agreement": "The functionals agree on the sign at 300 °C, where they differ by up to 0.63 eV, or 20% of its mean size."}}, "decomposition_in_the_gas": {"method": "Single points in Gaussian bases in our DFT code, on PBE0-D3(BJ) structures, for the single steps that a search with the learned potential OrbMol-v2 found likeliest. Saddles have transition-state theory's rates, and bonds that break without one a ceiling, from rejoining at every collision. The rates are for 10 Pa of the vapour in 100 Pa of N2, and are forward ones alone, so less is lost where the products rejoin. Surfaces, chains and routes of several steps aren't counted, and can be far faster. Against 5 measured rates of silanes' and aluminium alkyls' eliminations at high pressure, the rates were off by a mean factor of 18.1 in ωB97M-V, 19.8 in PBE0-D3(BJ) and 86.0 in r²SCAN-D4. As free-energy barriers, in ωB97M-V, 8 differences between them of over 0.2 eV (0.68 on average) were 29% off, and 100% had the right sign. So ωB97M-V missed our pass mark (tenfold, with differences under 50% off and 85% right in sign). No transition metal's rate was checked, nor the slowing at low pressure. These rates aren't in the simulation.", "[Cu(iPr-amd)]2": {"fastest_at_400_°C": "Cu(iPr-amd) → CuH + CH3CH(CH3)NC(CH3)NC(CH3)CH3", "doubts": ["These are the rates of the route through single Cu(iPr-amd) alone, and neither the vapour's rate nor a ceiling on it: at 300 °C it's mostly oligomers, which may decompose far faster by themselves."], "log10 of the calculated channels' forward rate per second at 200, 300 and 400 °C": {"ωB97M-V": [-9.6, -4.2, -0.9], "PBE0-D3(BJ)": [-11.1, -5.0, -1.5], "r²SCAN-D4": [-12.3, -6.6, -3.1], "ωB97M(2)": [-13.4, -6.9, -2.8]}, "notes_on_the_results": {"doubts": ["The splitting of Cu2(iPr-amd)2 isn't counted as decomposition. In ωB97M-V, under 0.1% of the formula units in 10 Pa are single Cu(iPr-amd) at 100 °C, and under 0.1% at 400 °C. The total lacks their reactions with each other, and the oligomers' own channels."]}}, "chd": {"fastest_at_400_°C": "chd → cyclo[CH2CHCHCHCHCH] + H", "doubts": ["A molecule with a ring or a multiple bond often falls apart fastest by a shift of hydrogen, a retro-ene step or its ring's opening, which the total lacks."], "log10 of a ceiling on the calculated channels' forward rate per second at 200, 300 and 400 °C": {"ωB97M-V": [-17.9, -11.9, -7.6], "PBE0-D3(BJ)": [-15.8, -10.2, -6.2], "r²SCAN-D4": [-14.8, -9.3, -5.4], "ωB97M(2)": [-18.4, -12.3, -7.9], "CCSD(T)": [-18.5, -12.3, -8.0]}}}}, "simulated_growth": {"about": "Simulated every 25 °C. Growth is the metal's atoms a nm² in the last cycle, and counts from 0.15. It's unlimited, as in chemical vapour deposition, if it's over 30 or if a dose of the precursor by itself still deposits over a quarter as much after 200 to 1,900 s of it, on the shared steps, which lack any traps or routes that this cycle's add. That deposit may then still be changing, by tenfold or more. What one reactant deposits otherwise is named at about that share, and etching is a net loss of the metal. Such rates assume an endless supply of gas. Self-limited growth needn't be saturated, since the cycle may clear the residues that stop a reactant by itself. A window is where growth is self-limited, the metal's share of the deposit is within 9 at.% of the film's, the precursor doesn't go on depositing with its residues, and no foreign solid is named. One is named only if it's favoured at the end of every dose (in unlimited growth, of the precursor's), among the elements and the incomplete set of compounds, nearly all binary, that were calculated. The face also has to hold over one atom a nm² of each of its foreign elements, even if only in whole ligands, so a solid may be favoured within a window too. Of several, the one that gains most for each of its atoms is named, though another may be more stable. Wherever growth passed those tests as self-limited, up to five cycles were also run with the precursor's dose 100 times as long, and likewise with that of any co-reactant with Al or Zn. The precursor's part of a deposit is its metal, and that co-reactant's is all the rest. Unless that part was then under 4.5 atoms a nm², or under 7.5 times the usual growth, whole runs followed with the dose 10 and 100 times as long, and one that swings gives its mean. A rise from one length to the next is steep if each usual dose's length adds over 0.15 atoms a nm², and over a quarter of the usual growth. Growth doesn't count as self-limited where that part passes 45 atoms a nm² (80 for the precursor on a metal, with a co-reactant of Si or B, or with one of Al or Zn where the precursor alone deposits under 0.15) with or after a steep rise, even if it then levels off. Where the hundredfold dose gave under 45, but over 13.5 and over 22.5 times the usual growth, a dose 1,000 times as long was run too, which counts only if its own rise is steep. All those runs start from the clean face, which a longer dose can poison sooner, so a rise can be missed. The amounts are given up to 400 °C, and not for the further runs. All four functionals put every checked deposition from a halide, a carbonyl or RuO4 too far uphill, by about half of its enthalpy's mean size, so a lack of growth, or etching, may be false even where they agree.", "doubt": "As the precursor lands, a ligand already lets go of much of its hold on the metal, so its binding includes that, and its first barriers aren't those of the whole molecule. Whether a search finds such a form is partly chance, and can make similar precursors' binding differ by over 2 eV. The precursor's carbon has no sink in the model's main runs, so any that stays shuts the face, and limits the growth by assumption. A lack of deposition by the precursor alone, or a window's upper end, is therefore no sign that it's stable. In the other limit, if its carbon can also become graphite with no barrier, which may be too easy, the precursor alone first goes on depositing at 50 °C in rev-vdW-DF2. Only bare C atoms and chains become graphite, so any other fragments can jam the face, and delay that by over 100 K. Whether rev-vdW-DF2 has a window rests on which adsorbates are assumed to crowd each other.", "rev-vdW-DF2": {"outcomes": {"50 to 75 °C": "growth; the deposit rises steeply with a longer dose of [Cu(iPr-amd)]2, to several layers", "100 to 300 °C": "unlimited growth", "325 to 650 °C": "unlimited growth, with solid C favoured"}, "°C": [100, 150, 200, 250, 300, 350, 400], "Cu in a cycle": [42, 100, 250, 1200, 4300, 12000, 21000], "Cu from the precursor alone, with no sink for its carbon": [5.0, 32, 250, 1200, 4300, 12000, 21000], "Cu from the precursor alone, if its residues can form solids, and its carbon graphite, with no barrier": [5.0, 32, 250, 1200, 4300, 12000, 21000], "atoms a nm² in a cycle with longer doses of [Cu(iPr-amd)]2": {"50 °C": {"times as long": [1, 10, 100], "Cu": [3.1, 11, 81]}, "75 °C": {"times as long": [1, 10, 100], "Cu": [8.5, 64, 290]}}, "C left in broken ligands by its first dose": [4.0, 13, 1.1, 0.5, 0.12, 0.018, 0.015]}, "r²SCAN+rVV10": {"outcomes": {"50 °C": "self-limited growth", "75 °C": "growth; the deposit rises steeply with a longer dose of [Cu(iPr-amd)]2, to several layers", "100 to 275 °C": "unlimited growth", "300 to 650 °C": "unlimited growth, with solid C favoured"}, "°C": [100, 150, 200, 250, 300, 350, 400], "Cu in a cycle": [52, 760, 6000, 31000, 110000, 210000, 200000], "Cu from the precursor alone, with no sink for its carbon": [5.7, 550, 5900, 31000, 110000, 210000, 200000], "Cu from the precursor alone, if its residues can form solids, and its carbon graphite, with no barrier": [5.7, 550, 5900, 31000, 110000, 210000, 200000], "atoms a nm² in a cycle with longer doses of [Cu(iPr-amd)]2": {"50 °C": {"times as long": [1, 10, 100], "Cu": [6.4, 18, 120]}, "75 °C": {"times as long": [1, 10, 100], "Cu": [11, 88, 810]}}, "C left in broken ligands by its first dose": [11, 10, 10, 10, 4.0, 2.3, 2.2]}, "optB88-vdW": {"outcomes": {"50 °C": "self-limited growth", "75 to 350 °C": "unlimited growth", "375 to 650 °C": "unlimited growth, with solid C favoured"}, "°C": [100, 150, 200, 250, 300, 350, 400], "Cu in a cycle": [17, 180, 440, 2200, 8400, 24000, 55000], "Cu from the precursor alone, with no sink for its carbon": [11, 61, 430, 2200, 8400, 24000, 55000], "Cu from the precursor alone, if its residues can form solids, and its carbon graphite, with no barrier": [11, 61, 430, 2200, 8400, 24000, 55000], "atoms a nm² in a cycle with longer doses of [Cu(iPr-amd)]2": {"50 °C": {"times as long": [1, 10, 100], "Cu": [2.1, 4.7, 29]}}, "C left in broken ligands by its first dose": [2.7, 9.6, 1.2, 0.52, 0.43, 0.065, 0.022]}, "RPBE": {"outcomes": {"50 to 300 °C": "no growth of Cu", "325 to 625 °C": "no growth of Cu, with solid C favoured", "650 °C": "unlimited growth, with solid C favoured"}, "°C": [100, 150, 200, 250, 300, 350, 400], "Cu in a cycle": [0, 0, 0, 0, 0, 0, 0], "Cu from the precursor alone, with no sink for its carbon": [0, 0, 0, 0, 0, 0, 0], "Cu from the precursor alone, if its residues can form solids, and its carbon graphite, with no barrier": [0, 0, 0, 0, 0, 0, 0], "C left in broken ligands by its first dose": [0, 0, 0, 0, 0.013, 0.092, 0.44], "at_400_°C_where_the_cycles_give_no_growth": {"left_on_each_nm2": {"Cu(CH3CH(CH3)NC(CH3)NC(CH3)CH3)*": 0.65}, "most_limiting_step": "The face is still slowly filling with C and N, of which the doses remove less than they bring."}}, "rev-vdW-DF2, if every adsorbate crowds every other": {"50 °C": "self-limited growth", "75 to 325 °C": "unlimited growth", "350 to 650 °C": "unlimited growth, with solid C favoured"}}, "one_simulated_cycle": {"about": "Cycle 27 of rev-vdW-DF2's simulation at 75 °C, on each nm². Only the largest amounts are given.", "doses": [{"dose": "[Cu(iPr-amd)]2", "gases_given_off_less_taken_up": {"HiPr-amd(g)": 4.5, "[Cu(iPr-amd)]2(g)": -4.2, "CH3CH(CH3)NC(CH3)NC(CH3)CH3(g)": 3.6}, "left_after_its_purge": {"CH3CH(CH3)NC(CH3)NC(CH2)CH3*": 0.22, "CH3CH(CH3)NC(CH3)NC(CH2)CH2*": 0.13}}, {"dose": "chd", "gases_given_off_less_taken_up": {"chd(g)": -64000, "C6H6(g)": 32000, "cyclo[CH2CH2CH2CH2CHCH](g)": 32000, "H2(g)": 490, "HiPr-amd(g)": 0.38, "CH3CH(CH3)NC(CH3)NC(CH3)CH3(g)": 0.013}, "left_after_its_purge": {"H*": 0.099}}]}, "simulated_window_up_to_400_°C": {"rev-vdW-DF2": "none", "r²SCAN+rVV10": "50 °C", "optB88-vdW": "50 °C", "RPBE": "none", "agreement": "The functionals disagree on whether there is one.", "rev-vdW-DF2, if every adsorbate crowds every other": "50 °C", "what the precursor's own deposition leaves of each window if its carbon can also become graphite with no barrier": {"r²SCAN+rVV10": "50 °C", "optB88-vdW": "50 °C"}}}